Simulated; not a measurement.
{"formula": "MnZn3", "space_group": "P6_3/mmc", "property": "magnetic ground state among collinear orders", "method": {"name": "r²SCAN", "program": "dft", "known_error": "On metals of V to Ni other than oxides and halides in our tests, it told rightly whether a magnet has a net moment or is an antiferromagnet in 82 of 96, made strong magnets' net moments 14% too large on average, and gave moments to 13 of 22 that have no magnetic order. Its competing phases and elements may have used any of our builds. Put on one zero, their energies agreed within 0.13 meV per atom in nine of ten, but about one magnetic run in fifty ended in another state."}, "notes": ["The moments are spins alone, and a site's is that within a sphere whose radius is about 0.4 of its atom's shortest bond.", "Moments that are too large can reverse the polarisation's sign, as they do in iron.", "In our tests r²SCAN made most magnetic metals' net moments too large, a few by over half. A weak moment can be several times too large, and even a large one may not be real."], "caution": "Some of these results are doubtful; see the notes after them.", "values": {"magnetic_order": "ferromagnetic", "kind_of_order_is_decided_in_this_method": true, "net_moment_μB_per_formula_unit": 3.56, "magnetisation_T": 0.74, "site_moments_μB": {"Mn": 3.71, "Zn": -0.05}, "spin_polarisation_at_fermi_level_percent": -31, "list_of_orders": [{"order": "parallel spins", "energy_meV_per_magnetic_atom": 0}, {"order": "spins opposed in half of the Mn–Mn pairs at 3.81 Å, none at 3.85 Å and all at 6.67 Å", "energy_meV_per_magnetic_atom": 48}, {"order": "spins opposed in none of the Mn–Mn pairs at 3.81 Å, all at 3.85 Å and all at 6.67 Å", "energy_meV_per_magnetic_atom": 54}, {"order": "spins opposed in half of the Mn–Mn pairs at 3.81 Å, none at 3.85 Å and 2/3 at 6.67 Å", "energy_meV_per_magnetic_atom": 54}, {"order": "spins opposed in all of the Mn–Mn pairs at 3.81 Å, none at 3.85 Å and none at 6.67 Å", "energy_meV_per_magnetic_atom": 91}]}, "measured": ["Measured on Zn3Mn (α): ordered moment 2.5 μB (for Mn, neutron diffraction)."], "structure": {"cell": {"a": 5.465, "c": 4.31}, "sites": [["Mn", "2c", "1/3", "2/3", 0.25], ["Zn", "6h", 0.833, 0.666, 0.25]], "relaxed_in": "r²SCAN", "starting_structure": "a calculated one from the Alexandria database"}, "ground_state": {"method": "r²SCAN", "program": "dft", "energy_above_hull_meV_per_atom": 0}, "notes_on_the_results": {"notes": ["By their coarse meshes of k-points, the list's energies can be several meV off.", "The polarisation is averaged over about 0.1 eV, and is negative since it favours the minority spin.", "The crystal's relaxation began in space group Cmcm with 8 atoms in the primitive cell, and ended within 0.03 Å of the higher symmetry of space group P6_3/mmc.", "This is the lowest state found from ten collinear starts. The list's distances and energies, per Mn, are from rougher runs with fewer k-points, on the structure relaxed from parallel spins. With the two compared states relaxed and with the full k-points, the best other state lies 25 meV per Mn higher. The list leaves out further states, from +93 up.", "The best other state, which lay at +48 meV per Mn in the rougher runs, has relaxed into a structure that differs from the ground state's by a strain of up to 2.9% and shifts of up to 0.12 Å. A start with parallel spins that is relaxed from there reaches no clearly lower form."]}}